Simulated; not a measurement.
{"formula": "Tl3MoBr7", "space_group": "Cm", "property": "electric field gradients and quadrupole couplings", "method": {"name": "r²SCAN+U+rVV10 (U = 2.7 eV on Mo)", "program": "dft", "known_error": "In our tests on 74 crystals, none a known magnet or with a U, 83 quadrupole couplings lay typically 10% from the measured ones, but small ones can be far off, and in four salts with nearly degenerate d orbitals Fe's Mössbauer splittings were mostly 1.6 to 3 times too large."}, "notes": ["The gradients are for atoms at rest. Vzz is the tensor's principal value of largest size. A coupling is the size of eQVzz/h, for the isotope's tabulated quadrupole moment Q (Stone, IAEA, INDC(NDS)-0833, 2021). A site's number counts its element's sites in the structure's order.", "Spin–orbit coupling is left out, which can move the gradients at and beside Tl. In our tests it moved some heavy elements' by next to nothing, and Bi's in Bi₂Se₃ by over half.", "We haven't compared a gradient at Tl1 and Tl2 with measurement, so the known error doesn't cover it.", "The gradients are those of the magnetic state, whose order, uneven filling of the orbitals or slight distortion can give a site a gradient or an asymmetry that the structure's symmetry forbids. Where it makes a site's atoms differ, the largest is given. An NQR line leaves out the hyperfine field of that order, which would split it.", "The remaining notes are on the crystal's structure and ground state.", "r²SCAN+U+rVV10 can choose the wrong magnetic order, or give one to a crystal that really has none."], "caution": "Some of these results are doubtful; see the notes after them.", "structure": {"cell": {"a": 9.257, "b": 10.574, "c": 7.208, "beta": 101.78}, "sites": [["Tl", "2a", 0, 0, 0], ["Tl", "4b", -0.0053, 0.2731, 0.5132], ["Mo", "2a", 0.4949, 0, 0.0147], ["Br", "2a", 0.3348, 0, 0.2749], ["Br", "2a", 0.6545, 0, 0.7543], ["Br", "2a", 0.994, 0, 0.5161], ["Br", "4b", 0.1631, 0.3222, 0.1956], ["Br", "4b", 0.3259, 0.1774, 0.8331]], "relaxed_in": "r²SCAN+U+rVV10 (U = 2.7 eV on Mo)", "starting_structure": "a calculated one from the Alexandria database"}, "values": {"sites": {"Tl1": {"Vzz_1e21_V_per_m2": -9.9, "asymmetry": 0.38}, "Tl2": {"Vzz_1e21_V_per_m2": 18.2, "asymmetry": 0.42}, "Mo": {"Vzz_1e21_V_per_m2": 1.69, "asymmetry": 0.06, "isotope": "95Mo", "quadrupole_coupling_size_MHz": 0.899, "highest_NQR_line_MHz": 0.269}, "Br1": {"Vzz_1e21_V_per_m2": 14.0, "asymmetry": 0.09, "Vzz_axis": "towards a neighbouring Mo", "isotope": "79Br", "quadrupole_coupling_size_MHz": 104, "highest_NQR_line_MHz": 52.2}, "Br2": {"Vzz_1e21_V_per_m2": 14.2, "asymmetry": 0.08, "Vzz_axis": "towards a neighbouring Mo", "isotope": "79Br", "quadrupole_coupling_size_MHz": 106, "highest_NQR_line_MHz": 53.1}, "Br3": {"Vzz_1e21_V_per_m2": 35.5, "asymmetry": 0.48, "Vzz_axis": "along b (towards a neighbouring Tl)", "isotope": "79Br", "quadrupole_coupling_size_MHz": 265, "highest_NQR_line_MHz": 137}, "Br4": {"Vzz_1e21_V_per_m2": 19.6, "asymmetry": 0.85, "Vzz_axis": "towards a neighbouring Mo", "isotope": "79Br", "quadrupole_coupling_size_MHz": 146, "highest_NQR_line_MHz": 81.6}, "Br5": {"Vzz_1e21_V_per_m2": 19.5, "asymmetry": 0.83, "Vzz_axis": "towards a neighbouring Mo", "isotope": "79Br", "quadrupole_coupling_size_MHz": 146, "highest_NQR_line_MHz": 80.8}}}, "ground_state": {"method": "r²SCAN+U+rVV10", "program": "dft", "energy_above_hull_meV_per_atom": 52, "magnetic_order": "antiferromagnetic", "kind_of_order_is_decided_in_this_method": false}, "notes_on_the_results": {"notes": ["By Löwdin's projections, Br3's p orbital along the axis of Vzz holds 1.53 electrons, and the two across it 1.88 each on average; Br4's p orbital along the axis of Vzz holds 1.67 electrons, and the two across it 1.84 each on average; Br5's p orbital along the axis of Vzz holds 1.67 electrons, and the two across it 1.84 each on average. These counts move charge from anions to cations, so they compare only between sites with like neighbours, and to about 0.03 electron. In our tests such counts followed large changes of a gradient, but not always those of about 10%.", "Where the asymmetry is near 1, Vzz's sign and axis say little.", "The remaining notes are on the crystal's structure and ground state.", "The crystal's relaxation moved far from the starting structure.", "The magnetic order is undecided, since the lowest states are too close to rank with confidence.", "The electrons with a U may settle in several states, and this is the lowest that a search found in this cell.", "The gap in r²SCAN+U+rVV10 may be too narrow, but a U on Mo or W can also open a gap in a crystal that is really a metal."]}, "run_times": {"this_property": ["r²SCAN+U+rVV10 single point with electric field gradients, 2 runs (22 atoms, spin-polarised): 42 s (120 k-points) and 87 s (280 k-points) on 16 vCPUs (AMD EPYC).", "r²SCAN+U+rVV10 single point (22 atoms, 144 k-points, spin-polarised): 68 s on 16 vCPUs (AMD EPYC).", "Together these used 53 vCPU-minutes."]}}